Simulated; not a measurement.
{"stack_from_the_bottom_up": "Cu(111) | 3 atomic planes of Ti(0001) | 7 atomic planes of N-terminated TiN(111) | Cu(111)", "subject": "The electrical resistance and the adhesion of a thin crystalline layer between two conductors, as at the floor of a via in a chip's wiring.", "series": ["Liners between two crystals of Cu(111) (what changes is the liner, which is one sheet, a film of about 1 nm, or a few such films)"], "method": {"structure": "Plane-wave PAW r²SCAN in our DFT code, at 0 K, with a smooth cutoff centred on 510 eV and no spin–orbit coupling. The slab has 220 atoms and 70 Å², with vacuum beyond it and a dipole correction. Its crystals share one plane lattice, at which each bulk was relaxed along the normal. Each lead's outer planes keep that bulk's spacing, and the upper ones move as one block. The rest was relaxed with 12 k-points in the plane and 0.2 eV of Gaussian smearing, without spin.", "search": "The learned potentials PET-MAD-XS and PET-MAD proposed forms, in 360 relaxations and short anneals. Those varied each crystal's translation and twin, and the number of each lead's atoms at its face (by whole formula units), which come from or go to its bulk. 2 of 2 independent searches ended within 0.01 J/m² of PET-MAD's lowest. r²SCAN relaxed 8 forms, and the lowest that kept both leads' crystals whole is given. The faces, their terminations and orientation, and the repeat were chosen, and not searched. The interfaces were kept sharp, so mixing and reaction weren't tried.", "resistance": "Landauer transmission at zero bias between two semi-infinite perfect crystals, from plane-wave PAW DFT in our DFT code, in r²SCAN, PBEsol and LAK (the meta-GGA of Lebeda, Aschebrock and Kümmel), all on one structure. The junction's potential comes from a slab of 350 atoms, with about 15 Å or more of each crystal, k-points that span 38 Å or more, a Gaussian smearing of 0.1 eV and no search for lower electronic states. Each crystal's potential comes from a bulk run of its own. The plane waves fade out smoothly around 510 eV in r²SCAN, 480 eV in PBEsol and 570 eV in LAK. The conductance per area, G, is averaged over the electrons' energies at 300 K, with the atoms at rest, and is summed over 74 inequivalent k-points in r²SCAN, on a fixed mesh of 12×12. With G₁ and G₂ the perfect crystals' ballistic conductances, the specific resistance is 1/G − (1/G₁ + 1/G₂)/2, a formula that takes the arriving electrons' directions to be randomised. 1 fΩ m² is 10⁻¹⁵ Ω m².", "adhesion": "The work of adhesion parts two materials. A bare lead is left with a perfect, pure face, for which any atoms come from or go to its bulk, and a film stays on its other side. Each half keeps the stack's plane lattice, and was shaken and relaxed by r²SCAN, with no search for reconstructions. The energies are single points with 28 k-points and 0.15 eV of smearing, extrapolated to none, each with a search for lower electronic states, which tries other magnetic orders in r²SCAN only. PBEsol and RPBE use r²SCAN's structures, scaled evenly to their own mean volume of the two leads."}, "checks_and_errors": {"resistance": "This method missed its lab check. On sharp joins of 27 pairs of elemental metals, the main method differed from the resistances measured in cold, mostly sputtered multilayers by a factor of 1.8 on average, with 16 too high, and several off by over threefold. A magnet counted by a quarter of the sum of its two spins' resistances. Without the 4 pairs that mix most in those samples the mean factor was 1.6. Where two pairs' measurements differ by over 75%, it ordered them rightly 83% of the time. Through a layer of h-BN it was many orders of magnitude under the one measurement, whose transferred sheet may not have been in clean contact. We found no usable measurement for a conducting liner, a residue or a compound's join. As a second code, SIESTA with TBtrans repeated 88 of our smaller junctions in PBEsol, on the same structures and by the same formula. Of those, 53 had a liner or residue, and 81 were drawn at random. It gave no result on 2 more. It hadn't finished 2 more. Our DFT code's whole resistance differed from SIESTA's by a median 1.9%, and by at most 17%.", "adhesion": "Works of adhesion missed our lab check, on 12 similar pairs, nearly all with Cu. Clean cells at 0 K differed from the measurements, most of which were made hot, by 99% of their size on average (10 too high).", "our_tests_of_these_stacks": "In 12 stacks, longer leads with refined k-points moved the resistance by under 4%, but by 9% through graphene. In eight, denser k-points moved the work by under 1%. Relaxing 4 Å more of each lead moved the work by up to 3%, and the resistance by up to 4% in six joins and by 5, 9 and 21% through three crystalline films. In 11 such stacks drawn at random, a search of twice the effort from another seed found a form over 0.01 J/m² lower once, by 0.08 J/m². The match matters more: Mo(001) | TiN(001) | Mo(001) had about three times the resistance and twice the adhesion with Mo[100] along TiN[110], atom for atom, as with their cube axes aligned, at 8:9 cells.", "limits": "The film has no vacancies or grain boundaries, and its atoms are at rest, so it lacks a real film's own resistivity, and its resistance needn't rise with its thickness. A real liner is often amorphous, off its formula or oxidised. A small repeat has no widely spaced misfit dislocations, and fixes the crystals' orientation and strain."}, "layers_in_r²SCAN": {"lower Cu": {"crystal": "fcc", "surface_cells": 13, "principal_strains_in_the_plane_percent": [-1.4, -1.4], "strain_along_the_normal_percent": 1.0}, "Ti (film 1)": {"crystal": "hcp", "surface_cells": 9, "principal_strains_in_the_plane_percent": [2.1, 2.1], "height_from_its_lowest_atom_to_its_highest_A": 4.74, "mean_and_largest_distance_of_an_atom_from_its_crystal's_site_A": [0.11, 0.2], "least_angle_between_its_closest_rows_of_metal_atoms_and_those_of_the_crystal_below_deg": 14}, "TiN (film 2)": {"crystal": "rock salt", "surface_cells": 9, "principal_strains_in_the_plane_percent": [0.1, 0.1], "height_from_its_lowest_atom_to_its_highest_A": 7.24, "mean_and_largest_distance_of_an_atom_from_its_crystal's_site_A": [0.04, 0.2], "least_angle_between_its_closest_rows_of_metal_atoms_and_those_of_the_crystal_below_deg": 0}, "upper Cu": {"crystal": "fcc", "surface_cells": 13, "principal_strains_in_the_plane_percent": [-1.4, -1.4], "strain_along_the_normal_percent": 1.0, "least_angle_between_its_closest_rows_of_metal_atoms_and_those_of_the_crystal_below_deg": 14, "orientation": "the lower lead's"}, "atoms_added_to_the_lower_and_the_upper_lead's_perfect_face": [0, 0]}, "resistance": {"by_method": {"r²SCAN": {"specific_resistance_fOhm_m2": 4.37, "conductance_per_fOhm_m2": 0.19, "perfect_crystal's_ballistic_conductance_per_fOhm_m2": 1.12, "percent_of_channels_reflected": 83.0, "change_in_the_resistance_on_every_other_k_point_percent": 0.9}, "PBEsol": {"specific_resistance_fOhm_m2": 4.14, "conductance_per_fOhm_m2": 0.1986, "perfect_crystal's_ballistic_conductance_per_fOhm_m2": 1.11, "percent_of_channels_reflected": 82.2, "change_in_the_resistance_on_every_other_k_point_percent": 0.3}, "LAK": {"specific_resistance_fOhm_m2": 4.33, "conductance_per_fOhm_m2": 0.1913, "perfect_crystal's_ballistic_conductance_per_fOhm_m2": 1.12, "percent_of_channels_reflected": 82.9, "change_in_the_resistance_on_every_other_k_point_percent": 1.4}}, "range_across_methods_as_percent_of_their_mean": 5.4, "what_it_adds_to_a_via_of_10_by_10_nm_in_r²SCAN_ohm": 43.7}, "adhesion": {"lower Cu | Ti (film 1)": {"work_of_adhesion_J_m2": {"r²SCAN": 3.29, "PBEsol": 3.53, "RPBE": 2.63}, "work_functions_of_the_parted_faces_in_r²SCAN_eV": {"lower half": 4.92, "upper half": 3.91}}, "Ti (film 1) | TiN (film 2)": {"work_of_adhesion_J_m2": {"r²SCAN": 7.63, "PBEsol": 8.42, "RPBE": 6.32}, "work_functions_of_the_parted_faces_in_r²SCAN_eV": {"lower half": 3.87, "upper half": 6.75}}, "TiN (film 2) | upper Cu": {"work_of_adhesion_J_m2": {"r²SCAN": 1.85, "PBEsol": 2.18, "RPBE": 0.89}, "work_functions_of_the_parted_faces_in_r²SCAN_eV": {"lower half": 6.65, "upper half": 4.92}}}, "other_low_forms": [{"r²SCAN_energy_over_the_given_form_J_m2": 0.015, "r²SCAN_specific_resistance_fOhm_m2": 4.97}], "bonds_and_charges_in_r²SCAN": {"lower Cu | Ti (film 1)": {"spacing_of_the_two_first_layers_A": 2.26, "their_ranges_of_heights_A": [0.33, 0.19], "pairs_of_the_two_materials": {"Cu-Ti": {"shortest_A": 2.45, "within_3.32_A": {"per_nm2": 47.1, "mean_A": 2.83}}}, "atoms_at_the_interface": {"lower Cu": {"Cu": {"atoms": 13}}, "Ti (film 1)": {"Ti": {"atoms": 9}}}}, "Ti (film 1) | TiN (film 2)": {"spacing_of_the_two_first_layers_A": 1.16, "their_ranges_of_heights_A": [0.11, 0.01], "pairs_of_the_two_materials": {"Ti-N": {"shortest_A": 2.06, "within_2.59_A": {"per_nm2": 38.6, "mean_A": 2.09}}, "Ti-Ti": {"shortest_A": 2.92, "within_3.48_A": {"per_nm2": 38.6, "mean_A": 2.95}}}, "atoms_at_the_interface": {"Ti (film 1)": {"Ti": {"atoms": 9}}, "TiN (film 2)": {"N": {"atoms": 9}}}}, "TiN (film 2) | upper Cu": {"spacing_of_the_two_first_layers_A": 1.75, "their_ranges_of_heights_A": [0.11, 0.14], "pairs_of_the_two_materials": {"N-Cu": {"shortest_A": 1.91, "within_2.44_A": {"per_nm2": 21.4, "mean_A": 2.08}}, "Ti-Cu": {"shortest_A": 2.75, "within_3.32_A": {"per_nm2": 24.3, "mean_A": 3.01}}}, "atoms_at_the_interface": {"TiN (film 2)": {"N": {"atoms": 9}}, "upper Cu": {"Cu": {"atoms": 13}}}}, "the leads' deeper relaxed planes": {"lower Cu": {"Cu": {"atoms": 26}}, "upper Cu": {"Cu": {"atoms": 26}}}}, "notes": ["r²SCAN found moments of up to 1.4 μB in the upper half of cut 1 and 1.6 μB in the lower half of cut 2, counting the slab's far faces.", "PBEsol found moments of up to 1.0 μB in the upper half of cut 1 and 1.0 μB in the lower half of cut 2, counting the slab's far faces.", "RPBE found moments of up to 1.2 μB in the upper half of cut 1 and 1.2 μB in the lower half of cut 2, counting the slab's far faces."], "structure": {"about": "The relaxed slab. Its first 26 atoms and its next 26 are perfect crystal, which the lower and the upper lead continue.", "cell_A": [[8.9903, 0.0, 0.0], [-4.4951, 7.7858, 0.0], [0.0, 0.0, 47.0]], "atoms_A": [["Cu", 4.841, 3.993, 8.585], ["Cu", 4.149, 6.388, 8.585], ["Cu", 7.953, 0.998, 8.585], ["Cu", -1.729, 3.394, 8.585], ["Cu", -2.42, 5.789, 8.585], ["Cu", 1.383, 0.399, 8.585], ["Cu", 0.692, 2.795, 8.585], ["Cu", 0.0, 5.191, 8.585], ["Cu", -0.692, 7.586, 8.585], ["Cu", 3.112, 2.196, 8.585], ["Cu", 2.42, 4.592, 8.585], ["Cu", 1.729, 6.987, 8.585], ["Cu", 5.532, 1.597, 8.585], ["Cu", 3.804, 4.991, 6.5], ["Cu", 3.112, 7.387, 6.5], ["Cu", 6.916, 1.996, 6.5], ["Cu", 6.224, 4.392, 6.5], ["Cu", -3.458, 6.788, 6.5], ["Cu", 0.346, 1.397, 6.5], ["Cu", -0.346, 3.793, 6.5], ["Cu", -1.037, 6.189, 6.5], ["Cu", 2.766, 0.799, 6.5], ["Cu", 2.075, 3.194, 6.5], ["Cu", 1.383, 5.59, 6.5], ["Cu", 5.187, 0.2, 6.5], ["Cu", 4.495, 2.595, 6.5], ["Cu", -1.189, 2.257, 38.09], ["Cu", -1.881, 4.652, 38.09], ["Cu", -2.573, 7.048, 38.09], ["Cu", 1.231, 1.658, 38.09], ["Cu", 0.539, 4.053, 38.09], ["Cu", -0.152, 6.449, 38.09], ["Cu", 3.651, 1.059, 38.09], ["Cu", 2.96, 3.454, 38.09], ["Cu", 2.268, 5.85, 38.09], ["Cu", 6.072, 0.46, 38.09], ["Cu", 5.38, 2.855, 38.09], ["Cu", 4.689, 5.251, 38.09], ["Cu", 3.997, 7.647, 38.09], ["Cu", -0.152, 1.258, 40.175], ["Cu", -0.844, 3.654, 40.175], ["Cu", -1.535, 6.05, 40.175], ["Cu", 2.268, 0.659, 40.175], ["Cu", 1.577, 3.055, 40.175], ["Cu", 0.885, 5.451, 40.175], ["Cu", 4.689, 0.061, 40.175], ["Cu", 3.997, 2.456, 40.175], ["Cu", 3.306, 4.852, 40.175], ["Cu", 2.614, 7.247, 40.175], ["Cu", 6.418, 1.857, 40.175], ["Cu", 5.726, 4.253, 40.175], ["Cu", 5.035, 6.649, 40.175], ["Cu", 7.837, 0.863, 14.936], ["Cu", -1.686, 3.22, 14.756], ["Cu", -2.325, 5.733, 14.874], ["Cu", 1.337, 0.416, 14.943], ["Cu", 0.693, 2.739, 14.926], ["Cu", 0.002, 5.114, 14.957], ["Cu", -0.781, 7.667, 14.938], ["Cu", 3.143, 2.342, 14.818], ["Cu", 2.477, 4.657, 14.921], ["Cu", 1.56, 6.983, 14.881], ["Cu", 5.453, 1.598, 14.628], ["Cu", 4.977, 3.987, 14.848], ["Cu", 4.208, 6.343, 14.895], ["Cu", 6.922, 1.953, 12.67], ["Cu", 6.247, 4.38, 12.723], ["Cu", -3.444, 6.78, 12.784], ["Cu", 0.329, 1.378, 12.791], ["Cu", -0.334, 3.785, 12.759], ["Cu", -1.024, 6.182, 12.781], ["Cu", 2.753, 0.808, 12.784], ["Cu", 2.054, 3.201, 12.762], ["Cu", 1.38, 5.571, 12.791], ["Cu", 5.162, 0.166, 12.692], ["Cu", 4.478, 2.614, 12.659], ["Cu", 3.811, 4.982, 12.763], ["Cu", 3.099, 7.352, 12.783], ["Cu", 5.879, 2.987, 10.632], ["Cu", 5.184, 5.386, 10.669], ["Cu", 4.491, 7.774, 10.684], ["Cu", -0.682, 2.387, 10.656], ["Cu", -1.382, 4.782, 10.661], ["Cu", -2.077, 7.177, 10.682], ["Cu", 1.725, 1.786, 10.679], ["Cu", 1.035, 4.185, 10.666], ["Cu", 0.341, 6.564, 10.66], ["Cu", 4.138, 1.184, 10.645], ["Cu", 3.445, 3.594, 10.647], ["Cu", 2.76, 5.979, 10.676], ["Cu", 6.567, 0.578, 10.641], ["Ti", 2.783, 6.63, 17.088], ["Ti", -0.233, 6.601, 17.238], ["Ti", -3.236, 6.644, 17.096], ["Ti", -0.19, 1.443, 17.234], ["Ti", 5.784, 1.411, 17.045], ["Ti", 2.738, 1.399, 17.088], ["Ti", 1.256, 4.033, 17.116], ["Ti", -1.734, 4.081, 17.075], ["Ti", 4.215, 4.057, 17.227], ["Ti", 4.262, 7.329, 19.35], ["Ti", 1.412, 7.589, 19.339], ["Ti", -1.881, 7.576, 19.356], ["Ti", 1.438, 2.391, 19.363], ["Ti", 7.107, 2.386, 19.322], ["Ti", 4.272, 2.129, 19.325], ["Ti", 2.61, 5.0, 19.361], ["Ti", -0.241, 4.713, 19.363], ["Ti", 5.905, 4.983, 19.344], ["Ti", 2.769, 6.629, 21.78], ["Ti", -0.225, 6.628, 21.678], ["Ti", -3.224, 6.629, 21.781], ["Ti", -0.226, 1.442, 21.675], ["Ti", 5.766, 1.441, 21.774], ["Ti", 2.772, 1.44, 21.778], ["Ti", 1.272, 4.035, 21.789], ["Ti", -1.727, 4.034, 21.777], ["Ti", 4.265, 4.032, 21.676], ["N", 7.273, 0.579, 22.906], ["N", 4.27, 0.564, 22.906], ["N", 1.264, 0.578, 22.908], ["N", -0.228, 3.159, 22.909], ["N", 5.757, 3.173, 22.908], ["N", 2.779, 3.173, 22.912], ["N", 1.264, 5.769, 22.91], ["N", -1.717, 5.768, 22.906], ["N", 4.268, 5.753, 22.909], ["Ti", 4.266, 7.51, 24.123], ["Ti", 1.257, 7.487, 24.129], ["Ti", -1.711, 7.484, 24.13], ["Ti", 1.259, 2.291, 24.129], ["Ti", 7.281, 2.296, 24.124], ["Ti", 4.268, 2.318, 24.13], ["Ti", 2.784, 4.892, 24.134], ["Ti", -0.227, 4.915, 24.136], ["Ti", 5.753, 4.888, 24.13], ["N", -0.228, 1.437, 25.364], ["N", 5.769, 1.439, 25.362], ["N", 2.769, 1.441, 25.36], ["N", 1.274, 4.029, 25.361], ["N", -1.728, 4.028, 25.358], ["N", 4.268, 4.031, 25.36], ["N", 2.774, 6.63, 25.362], ["N", -0.226, 6.631, 25.353], ["N", -3.228, 6.63, 25.36], ["Ti", 1.268, 0.579, 26.596], ["Ti", 7.274, 0.57, 26.599], ["Ti", 4.258, 0.552, 26.584], ["Ti", 2.78, 3.175, 26.595], ["Ti", -0.23, 3.165, 26.593], ["Ti", 5.76, 3.176, 26.593], ["Ti", 4.27, 5.748, 26.594], ["Ti", 1.256, 5.773, 26.582], ["Ti", -1.706, 5.764, 26.578], ["N", 1.264, 2.293, 27.793], ["N", 7.277, 2.296, 27.794], ["N", 4.27, 2.299, 27.779], ["N", 2.767, 4.903, 27.785], ["N", -0.229, 4.892, 27.792], ["N", 5.768, 4.899, 27.784], ["N", 4.264, 7.5, 27.796], ["N", 1.28, 7.496, 27.79], ["N", -1.73, 7.495, 27.789], ["Ti", 2.781, 1.439, 29.121], ["Ti", -0.224, 1.44, 29.171], ["Ti", 5.759, 1.432, 29.107], ["Ti", 4.269, 4.033, 29.152], ["Ti", 1.265, 4.04, 29.087], ["Ti", -1.732, 4.047, 29.095], ["Ti", -3.209, 6.625, 29.074], ["Ti", 2.765, 6.61, 29.119], ["Ti", -0.227, 6.624, 29.063], ["N", 2.762, 3.172, 30.037], ["N", -0.221, 3.174, 30.137], ["N", 5.774, 3.164, 30.045], ["N", 4.271, 5.766, 30.067], ["N", 1.249, 5.771, 30.128], ["N", -1.717, 5.77, 30.147], ["N", 1.281, 0.55, 30.133], ["N", 7.263, 0.573, 30.15], ["N", 4.27, 0.558, 30.089], ["Cu", 4.61, 5.291, 31.907], ["Cu", 3.946, 7.663, 31.787], ["Cu", -1.138, 2.315, 31.816], ["Cu", -1.881, 4.721, 31.872], ["Cu", -2.578, 7.039, 31.781], ["Cu", 1.276, 1.579, 31.862], ["Cu", 0.549, 4.012, 31.851], ["Cu", -0.134, 6.445, 31.807], ["Cu", 3.731, 1.035, 31.901], ["Cu", 2.962, 3.406, 31.921], ["Cu", 2.2, 5.836, 31.879], ["Cu", 6.112, 0.522, 31.845], ["Cu", 5.424, 2.932, 31.914], ["Cu", 5.726, 4.289, 33.942], ["Cu", 5.039, 6.681, 33.904], ["Cu", -0.151, 1.265, 33.914], ["Cu", -0.854, 3.668, 33.922], ["Cu", -1.527, 6.082, 33.91], ["Cu", 2.292, 0.664, 33.925], ["Cu", 1.572, 3.042, 33.931], ["Cu", 0.875, 5.439, 33.926], ["Cu", 4.727, 0.055, 33.924], ["Cu", 4.02, 2.458, 33.945], ["Cu", 3.295, 4.851, 33.944], ["Cu", 2.628, 7.246, 33.918], ["Cu", 6.439, 1.873, 33.926], ["Cu", 6.764, 3.264, 36.018], ["Cu", -2.914, 5.668, 36.01], ["Cu", 0.892, 0.271, 36.009], ["Cu", 0.191, 2.662, 36.012], ["Cu", -0.5, 5.06, 36.01], ["Cu", -1.178, 7.457, 36.011], ["Cu", 2.621, 2.064, 36.019], ["Cu", 1.922, 4.454, 36.019], ["Cu", 1.24, 6.848, 36.012], ["Cu", 5.046, 1.461, 36.018], ["Cu", 4.347, 3.861, 36.023], ["Cu", 3.659, 6.256, 36.013], ["Cu", 7.461, 0.863, 36.011]]}, "run_times": ["r²SCAN relaxation of a bulk crystal, in our DFT code, 2 runs (1 to 2 atoms): 4 to 5 s each on 8 vCPUs (AMD EPYC).", "r²SCAN relaxation of a bulk crystal, in our DFT code (2 atoms): 6 s on 16 vCPUs (AMD EPYC).", "r²SCAN relaxation of the bulk crystals on their common plane lattice, in our DFT code (1 atoms): 27 s on 16 vCPUs (AMD EPYC).", "search for the stack's forms with the learned potentials PET-MAD-XS and PET-MAD, 2 runs (220 atoms): 1,201 to 1,990 s each on 16 vCPUs (AMD EPYC, Intel Xeon).", "r²SCAN relaxation of the stack, in our DFT code, 8 runs (217 to 220 atoms): 44 to 86 s each on one H200.", "r²SCAN single point of a strained bulk crystal, in our DFT code (1 atoms): 15 s on 16 vCPUs (AMD EPYC).", "r²SCAN single point, in our DFT code, 9 runs (65 to 220 atoms): 42 to 444 s each on one H200.", "r²SCAN relaxation of one of the parted halves, in our DFT code, 6 runs (65 to 155 atoms): 10 to 60 s each on one H200.", "PBEsol relaxation of a bulk crystal, in our DFT code (1 atoms): 6 s on 8 vCPUs (AMD EPYC).", "PBEsol single point, in our DFT code, 5 runs (65 to 220 atoms): 20 to 86 s each on one H200.", "RPBE relaxation of a bulk crystal, in our DFT code (1 atoms): 6 s on 8 vCPUs (AMD EPYC).", "RPBE single point, in our DFT code, 4 runs (65 to 220 atoms): 24 to 101 s each on one H100.", "r²SCAN relaxation of one of the parted halves, in our DFT code, 2 runs (128 to 155 atoms): 30 s each on one H100.", "RPBE single point, in our DFT code, 3 runs (92 to 155 atoms): 41 to 71 s each on one H200.", "r²SCAN single point, in our DFT code (92 atoms): 251 s on one H100.", "PBEsol single point, in our DFT code, 2 runs (65 to 92 atoms): 25 to 36 s each on one H100.", "r²SCAN transmission in our DFT code, 2 runs (350 atoms): 169 to 171 s each on one H200.", "PBEsol transmission in our DFT code (350 atoms): 169 s on one H100.", "LAK transmission in our DFT code (350 atoms): 191 s on one H200."]}